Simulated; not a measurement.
{"formula": "Mg2Zr2Rh3", "space_group": "R-3m", "property": "relaxed structure and formation energy", "method": {"name": "r²SCAN", "program": "dft", "known_error": "On alloys and other crystals with few anions or none in our tests, it missed measured formation enthalpies by 0.05 eV per atom and volumes by 1.5% on average. Its competing phases and elements may have used any of our builds. Put on one zero, their energies agreed within 0.13 meV per atom in nine of ten, but about one magnetic run in fifty ended in another state."}, "notes": ["A learned potential took the relaxation's first steps, and DFT finished it. No distortion of lower symmetry was looked for, except any that an order of spins or orbitals brings, so the crystal may be unstable against one.", "The hull is built from a list of measured and predicted phases of these elements, in the same method. Most of those were relaxed by a learned potential and then loosely by DFT, which in a few left the potential's cell as it was.", "In our tests the cohesive energies of 22 transition metals missed by 0.4 eV per atom on average, and a compound carries its elements' errors in proportion.", "The states at the Fermi level are averaged over about 0.1 eV.", "A label such as Rh1 counts that element's sites, in the structure's order.", "The formation energy is relative to hcp Mg, ω-Zr (lower in r²SCAN than its usual form) and fcc Rh.", "Our list of phases has no other structure of this formula, so none was compared."], "structure": {"cell": {"a": 4.565, "c": 21.322}, "sites": [["Mg", "6c", 0, 0, 0.1318], ["Zr", "6c", 0, 0, 0.3833], ["Rh", "3a", 0, 0, 0], ["Rh", "6c", 0, 0, 0.2586]], "relaxed_in": "r²SCAN", "before_relaxation": {"source": "a calculated one from the Alexandria database", "space_group": "R-3m", "cell": {"a": 4.6, "c": 21.408}, "sites": [["Mg", "6c", 0, 0, 0.1314], ["Zr", "6c", 0, 0, 0.3835], ["Rh", "3a", 0, 0, 0], ["Rh", "6c", 0, 0, 0.258]]}}, "values": {"formation_energy_eV_per_atom": -0.694, "energy_above_hull_meV_per_atom": 41, "cohesive_energy_eV_per_atom": 5.14, "band_gap_eV": 0.0, "states_at_fermi_level_per_eV_per_atom": 0.51, "unenhanced_sommerfeld_coefficient_mJ_per_K2_per_mol_of_atoms": 1.2, "density_g_per_cm3": 6.99, "volume_Å3_per_atom": 18.32, "magnetic_order": "none", "dimensions_of_bonding": 3, "is_polar": false, "nearest_neighbours_Å": {"Zr–Rh": 2.66, "Mg–Rh": 2.7}, "neighbours": {"Mg": "5 Rh (1 at 2.70, 1 at 2.81 and 3 at 2.90 Å), 3 Mg at 3.03 Å and 3 Zr at 3.16 Å", "Zr": "7 Rh (1 at 2.66, 3 at 2.69 and 3 at 2.84 Å), 3 Mg at 3.16 Å and 3 Zr at 3.39 Å", "Rh1": "2 Mg at 2.81 Å, 6 Zr at 2.84 Å and 6 Rh at 3.08 Å", "Rh2": "4 Zr (1 at 2.66 and 3 at 2.69 Å), 4 Mg (1 at 2.70 and 3 at 2.90 Å) and 3 Rh at 3.08 Å"}, "lowest_mixture_of_other_formulas": [{"formula": "MgZrRh2", "space_group": "Fm-3m", "share_of_atoms": 0.571, "formation_energy_eV_per_atom": -0.85, "structure_is_from": "the Materials Project"}, {"formula": "MgZrRh", "space_group": "Pnma", "share_of_atoms": 0.429, "formation_energy_eV_per_atom": -0.582, "structure_is_by_analogy": true}], "energy_above_that_mixture_meV_per_atom": 41}, "notes_on_the_results": {"notes": ["No lower state came from starting with parallel or opposed spins."]}, "run_times": {"relaxation_and_ground_state": ["The learned potential PET-MAD, first guess at the structure, which DFT may not use (7 atoms): 9 s on 4 vCPUs (AMD EPYC).", "r²SCAN single point, 9 runs: from 5 s (7 atoms, 256 k-points, light settings) to 24 s (14 atoms, 128 k-points, spin-polarised, light settings) on 4 vCPUs (AMD EPYC), summing to 1.7 min.", "r²SCAN single point, 2 runs (14 atoms, 128 k-points, spin-polarised, light settings): 7 s each on 16 vCPUs (AMD EPYC).", "r²SCAN relaxation (7 atoms, 320 k-points, 6 steps): 10 s on 4 vCPUs (AMD EPYC).", "r²SCAN single point with band energies (7 atoms, 392 k-points, bands at 196 k-points): 20 s on 4 vCPUs (AMD EPYC).", "Together these used 13 vCPU-minutes."]}}